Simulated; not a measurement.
{"formula": "Zr3RhPt2In2Al", "space_group": "Amm2", "property": "electric field gradients and quadrupole couplings", "method": {"name": "r²SCAN", "program": "dft", "known_error": "These runs use's own PAW data, which differ from the ground state's."}, "notes": ["The gradients are for atoms at rest. Vzz is the tensor's principal value of largest size. A coupling is the size of eQVzz/h, for the isotope's tabulated quadrupole moment Q (Stone, IAEA, INDC(NDS)-0833, 2021). A site's number counts its element's sites in the structure's order.", "Spin–orbit coupling is left out, which can move the gradients at and beside Pt and In. In our tests it moved some heavy elements' by next to nothing, and Bi's in Bi₂Se₃ by over half.", "We haven't compared a gradient at Pt with measurement, so the known error doesn't cover it."], "caution": "Some of these results are doubtful; see the notes after them.", "values": {"sites": {"Zr1": {"Vzz_1e21_V_per_m2": 5.71, "asymmetry": 0.14, "isotope": "91Zr", "quadrupole_coupling_size_MHz": 24.3, "highest_NQR_line_MHz": 7.26}, "Zr2": {"Vzz_1e21_V_per_m2": -2.02, "asymmetry": 0.55, "isotope": "91Zr", "quadrupole_coupling_size_MHz": 8.58, "highest_NQR_line_MHz": 2.45}, "Rh": {"Vzz_1e21_V_per_m2": 8.09, "asymmetry": 0.19}, "Pt": {"Vzz_1e21_V_per_m2": 35.6, "asymmetry": 0.31, "Vzz_axis": "along a"}, "In": {"Vzz_1e21_V_per_m2": 5.43, "asymmetry": 0.54, "isotope": "115In", "quadrupole_coupling_size_MHz": 101, "highest_NQR_line_MHz": 16.5}, "Al": {"Vzz_1e21_V_per_m2": 0.47, "asymmetry": 0.48, "isotope": "27Al", "quadrupole_coupling_size_MHz": 1.68, "highest_NQR_line_MHz": 0.484}}}, "structure": {"cell": {"a": 3.564, "b": 12.901, "c": 7.345}, "sites": [["Zr", "2a", 0, 0, 0], ["Zr", "4d", 0, 0.194, 0.3875], ["Rh", "2a", 0, 0, 0.5661], ["Pt", "4e", 0.5, 0.1615, 0.1036], ["In", "4e", 0.5, 0.1311, 0.7254], ["Al", "2b", 0.5, 0, 0.3308]], "relaxed_in": "r²SCAN", "starting_structure": "a calculated one from the Open Quantum Materials Database"}, "ground_state": {"method": "r²SCAN", "program": "dft", "energy_above_hull_meV_per_atom": 2, "magnetic_order": "none"}, "notes_on_the_results": {"notes": ["By Löwdin's projections in the DFT code, Pt's d orbitals hold 8.90 electrons, and dxy + dx²−y² − (dxz + dyz)/2 − dz² is −0.03, with z along the axis of Vzz. These counts move charge from anions to cations, so they compare only between sites with like neighbours, and to about 0.03 electron. A positive imbalance makes Vzz more positive, but uneven p orbitals, which aren't counted, often outweigh it.", "The gradient at Pt is what is left of large parts that cancel.", "At Zr1, Zr2, Rh, In and Al, a coarser mesh of k-points may change the gradient by up to a quarter, or by 0.04 × 10²¹ V/m² where it is small."]}, "run_times": {"this_property": ["r²SCAN single point with electric field gradients (9 atoms, 2,304 k-points): 3.7 min on 4 vCPUs (Intel Xeon).", "r²SCAN single point with electric field gradients on a coarser k-mesh as a check (9 atoms, 1,080 k-points): 2.7 min on 4 vCPUs (Intel Xeon).", "r²SCAN single point (9 atoms, 540 k-points): 46 s on 4 vCPUs (AMD EPYC).", "Together these used 29 vCPU-minutes."]}}